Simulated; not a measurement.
{"formula": "Rb2CoVS4", "space_group": "Fddd", "property": "a calculation that gave no result", "of": {"calculation": "a fit to the energies of spin orders", "settings": {"transition": "Néel"}}, "method": {"name": "a fit to the energies of spin orders, for the crystal as relaxed in r²SCAN+rVV10", "program": "The DFT code for the ground state"}, "notes": ["The remaining notes are on the crystal's structure and ground state.", "r²SCAN's large moments can open a gap in a chalcogenide or pnictide of Fe, Co or Ni that is really a metal, as FeSe is, though a real gap may also be over twice as wide.", "r²SCAN+rVV10 can choose the wrong magnetic order, or give one to a crystal that really has none."], "caution": "The crystal's structure or ground state is in some doubt; see the notes after the results.", "structure": {"origin_choice": 2, "cell": {"a": 5.403, "b": 13.149, "c": 23.336}, "sites": [["Rb", "16g", 0.125, 0.125, 0.4476], ["Co", "8a", 0.125, 0.125, 0.125], ["V", "8b", 0.125, 0.125, 0.625], ["S", "32h", 0.1165, 0.2804, 0.9276]], "relaxed_in": "r²SCAN+rVV10", "starting_structure": "a calculated one from the Alexandria database"}, "ground_state": {"method": "r²SCAN+rVV10", "program": "dft", "energy_above_hull_meV_per_atom": 0, "magnetic_order": "antiferromagnetic", "kind_of_order_is_decided_in_this_method": false}, "notes_on_the_results": {"notes": ["The calculation in r²SCAN+rVV10 gave no ordering temperature. The couplings were to be fitted to the energies of collinear orders. 13 runs were made, in cells of up to 32 atoms, of which 10 are left out, for moments that changed their sizes or directions. The k-meshes have 24 to 48 points. The order's distortion, which is averaged out of the structure, is left out of these runs too. It lowers the calculated order, so the model can understate that order's stability and its ordering temperature. That leaves too few to fix the couplings, so there are no values. Spins that turn over or change size with their order don't follow a Heisenberg model.", "The remaining notes are on the crystal's structure and ground state.", "The magnetic order is undecided, since the lowest states are too close to rank with confidence.", "The gap depends on the order: in r²SCAN+rVV10 and on the same k-points, another state, with a net moment of 2.0 μB per formula unit, has a gap that is 0.09 eV narrower.", "In its magnetic order, a distortion strains the crystal by up to 0.7% and shifts atoms by up to 0.04 Å, which is averaged out in the structure that is given."]}, "run_times": {"this_calculation": ["r²SCAN+rVV10 single point, 13 runs (spin-polarised): from 7 s (16 atoms, 48 k-points) to 3.4 min (32 atoms, 24 k-points) on 16 vCPUs, summing to 11 min."]}}